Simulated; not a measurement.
{"formula": "TiNbNi", "space_group": "Fmmm", "property": "optical response and colour of a metal", "method": {"name": "r²SCAN", "program": "dft", "known_error": "In our tests on 21 metals, its reflectance near 633 nm missed the measured one by 4 percentage points in the median, but by 19 to 28 in copper, TiN and AuAl₂, and in an earlier test by 38 in VN."}, "notes": ["The spectrum is that of independent particles, without local fields or spin–orbit coupling. The free electrons' damping isn't calculated, but taken as 0.1 eV. The transitions between bands are smeared by 0.1 eV, and their lifetimes, which would smooth peaks and dips, are left out.", "A reflectance is a flat surface's at normal incidence, and the colour is that of its mirror reflection in daylight. They and ε are means over polarisations. The film is free-standing and has that mean ε, and the sunlight is AM1.5G. The sphere is far smaller than the wavelength, and a value for a range is a mean over photon energy.", "The lowest plasmon is taken as the first energy at which ε₁ rises through zero with an ε₂ under 2, or under 5 if that zero is sharp. The strongest peak of energy loss can lie far higher. Over 8 eV ε₁ often grazes zero, so the plasmon can be many eV wide, and another zero could have counted. Its energy hasn't been tested against measurement."], "structure": {"cell": {"a": 4.906, "b": 8.186, "c": 8.999}, "sites": [["Ti", "8i", 0, 0, 0.1569], ["Nb", "8h", 0, 0.3418, 0], ["Ni", "8f", 0.25, 0.25, 0.25]], "relaxed_in": "r²SCAN", "starting_structure": "a calculated one from the Alexandria database"}, "values": {"unscreened_plasma_energy_of_free_electrons_eV": 3.03, "least_unscreened_plasma_energy_over_polarisations_eV": 2.72, "polarisation_of_plasmon_and_onset": "along c", "lowest_plasmon_eV": 9.71, "interband_onset_eV": null, "reflectance_percent": {"450 nm": 56, "550 nm": 61, "633 nm": 65, "650 nm": 66}, "permittivity_at_633_nm": {"ε1": -9.4, "ε2": 30}, "interband_ε2": {"0.5 eV": 118, "0.75 eV": 75, "1 eV": 56, "1.25 eV": 52, "1.5 eV": 41, "2 eV": 28, "3 eV": 19, "5 eV": 9.8}, "plasmonic_quality_−ε1/ε2_at_633_nm": 0.32, "colour_CIELAB": {"L*": 82, "a*": 2, "b*": 5, "C*": 5}, "sunlight_absorbed_by_an_opaque_piece_percent": 35, "daylight_through_a_10_nm_film_percent": 18, "width_of_hyperbolic_range_eV": 0.0, "absorption_of_a_small_sphere_in_water_um2_per_um3": {"400 to 700 nm": 12, "700 to 1350 nm": 3.3}, "mean_interband_ε2_from_800_to_2500_nm": 64}, "ground_state": {"method": "r²SCAN", "program": "dft", "energy_above_hull_meV_per_atom": 22, "magnetic_order": "none"}, "notes_on_the_results": {"notes": ["The free electrons' plasma energy is 3.03 eV (2.7 along a, 3.0 along b and 3.3 along c). The plasmon is given for light polarised along c, where the crystal conducts best. That polarisation's ε₁ first rises through zero at 2.49 eV, but with an ε₂ of 17 that is too damped to count as a plasmon. The lowest zero that is sharp, or has little loss, is the plasmon at 9.71 eV.", "For light polarised along c, the ε₂ of the transitions between bands is already over 1 at 0.3 eV, the lowest energy that is looked at, so no onset is given. A clear window, in which it stays under 1 just above the plasmon, is looked for only where the plasmon lies under 5 eV.", "At 633 nm, depending on the polarisation, it reflects 69% along a, 68% along b and 59% along c, a contrast of 10 points.", "The absorption of a small sphere of it in water has no strong, clear peak between 0.5 and 5 eV, but rises to 52 μm² per μm³ by 5 eV. The sphere's plasmon needs ε₁ near −3.5 and a small ε₂.", "From 0.3 eV, the lowest energy that is looked at, to 1.64 eV, ε₁ is negative for one polarisation and positive for another, and that is the widest of several such stretches. But to count as hyperbolic it has to be larger in size than ε₂ in both, and no such range is 0.05 eV wide. Within that stretch it comes nearest at 0.49 eV, where ε is −1.6 + 119i along a, 52 + 139i along b and −45 + 125i along c."]}, "run_times": {"this_property": ["r²SCAN single point with independent-particle optics (6 atoms, 9×9×9 k-mesh, 103 bands, k·p interpolation between the k-points): 63 s on 4 vCPUs (AMD EPYC)."]}}